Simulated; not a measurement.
{"formula": "K2CdO2", "space_group": "Pbcn", "property": "elastic stiffness", "method": {"name": "r²SCAN, from the stresses under strains of about 1% with the atoms relaxed, at 0 K", "program": "dft", "known_error": "In our tests of r²SCAN on semiconductors and insulators without moments, the bulk modulus was typically 6% from the measured one (167 crystals), and the shear modulus 4%, mostly too high (57)."}, "notes": ["The constants are the independent ones, in Voigt's notation, with x along a and y in the plane of a and b.", "The first three moduli are a polycrystal's, as Hill's means of Reuss's and Voigt's bounds, and they give the sound speeds and the Debye temperature. The hydrostatic bulk modulus is a single crystal's, in the limit of zero pressure. The minimum conductivity is Cahill's estimate of what vibrations alone would carry in the same solid fully disordered, at high temperature, and isn't the crystal's.", "An elastically stable crystal can still have unstable vibrations.", "The remaining notes are on the crystal's structure and ground state.", "The gap of an oxide of Zn, Cd, In or tetravalent Sn in r²SCAN is often half the real one."], "caution": "The crystal's structure or ground state is in some doubt; see the notes after the results.", "values": {"bulk_modulus_GPa": 46.8, "shear_modulus_GPa": 18.2, "young_modulus_GPa": 48.4, "poisson_ratio": 0.33, "elastically_stable": true, "elastic_constants_GPa": {"C11": 60.2, "C12": 35.6, "C13": 31.9, "C22": 65.2, "C23": 34.4, "C33": 99.3, "C44": 24.3, "C55": 11.3, "C66": 19.9}, "density_g_per_cm3": 3.88, "hydrostatic_bulk_modulus_GPa": 45.9, "bulk_modulus_bounds_GPa": [45.9, 47.6], "shear_modulus_bounds_GPa": [17.2, 19.3], "universal_anisotropy_index": 0.65, "bulk_over_shear_modulus": 2.56, "young_moduli_along_x_y_z_GPa": [38.6, 41.2, 76.9], "linear_compressibilities_along_x_y_z_per_TPa": [9.77, 7.76, 4.24], "longitudinal_sound_speed_km_per_s": 4.28, "transverse_sound_speed_km_per_s": 2.17, "mean_sound_speed_km_per_s": 2.43, "debye_temperature_K": 271, "minimum_lattice_thermal_conductivity_W_per_m_K": 0.67}, "structure": {"cell": {"a": 9.974, "b": 6.173, "c": 6.196}, "sites": [["K", "8d", 0.1554, 0.102, 0.1087], ["Cd", "4c", 0, 0.5388, 0.25], ["O", "8d", 0.0992, 0.3003, 0.4794]], "relaxed_in": "r²SCAN", "starting_structure": "a measured one from the Crystallography Open Database"}, "ground_state": {"method": "r²SCAN", "program": "dft", "energy_above_hull_meV_per_atom": 0, "magnetic_order": "none"}, "notes_on_the_results": {"notes": ["The remaining notes are on the crystal's structure and ground state.", "Learned potentials relaxed some other structures of this formula and put them higher, and DFT didn't calculate them, so one may still be lower."]}, "run_times": {"this_property": ["r²SCAN relaxation in a fixed cell for the elastic constants, 4 runs (20 atoms, 75 k-points, 4 steps): 13 to 26 s each on 16 vCPUs (AMD EPYC), summing to 76 s.", "r²SCAN relaxation in a fixed cell for the elastic constants, 3 runs (20 atoms, 75 k-points): from 33 s to 76 s (both of those: 4 steps) on 4 vCPUs (Intel Xeon), summing to 2.7 min.", "Together these used 31 vCPU-minutes."]}}